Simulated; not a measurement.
{"material": "amorphous SiO₂/largely crystalline HfO₂ with an oxide layer of 50% Be and 50% Ga", "family": "dipole layers between amorphous silica and largely crystalline hafnia", "design": {"dopant": "Be", "codopant": "Ga", "share": 50}, "added_cations_1e14_per_cm2": {"Be": 3.63, "Ga": 3.63}, "method": "Learned potentials made this structure. NEP89 quenched the two films, and PET-MAD relaxed them, and then, with every mass set to 25 u, melted the middle of the stack at 5000 K, held it at 3200 K for 4.5 ps, cooled it to 1400 K in 9 ps and then to 100 K, and relaxed it. r²SCAN at 500 eV (PAW, Γ point, dipole correction) then relaxed it for up to 12 steps, towards 0.12 eV/Å. Atoms tagged 0 stayed where the potentials put them, and those tagged 2 moved as one body. The undoped stacks' and crystalline oxides' values were calculated beforehand in the DFT code, with the same PAW files. A threshold shift is the vacuum step of a blank, which is the same stack with a layer of HfO₂, less this stack's.", "check_against_measurements": "This method missed its check: for six elements, differences between mean shifts were 0.32 V off, where 0.25 was allowed and predicting no change gives 0.44. That supports a large change's direction, and not its size. The other quantities are unchecked. No measured shift was compared for Be. No measured shift was compared for Ga.", "limits": "There is no silicon channel, gate metal or fixed charge, and the layer was put at the interface by hand. The potentials have no explicit long-range electrostatics. PET-MAD's energies favour large dipoles more than r²SCAN's do, so it probably exaggerates differences between layers. The slab's free faces can set its gap. The melt's height is fixed by an assumed volume for each oxide, which the added thickness mostly repeats.", "note": "This is one small glass. Its step scatters from glass to glass by 0.6 to 1.2 V, depending on the layer, so only the mean of many is a prediction. A state's shares are as the DFT code divides it among the atoms, and another division would give other shares.", "zero_of_the_shifts": "The blank only adds HfO₂ to HfO₂, which should shift nothing, yet its vacuum step lies 0.26 ± 0.05 V from that of the stack with no layer, for an unknown cause. So the zero of these shifts is unsure by about that much, and those from the blank were mostly more negative than the measured ones.", "threshold_shift_of_all_cells_V": {"mean": 0.03, "standard_error": 0.076, "cells": 126, "mean_from_the_stack_with_no_layer": 0.293}, "r2SCAN": {"vacuum_step_hafnia_less_silica_eV": -1.335, "slab_gap_eV": 4.282, "highest_filled_state_shares": {"Si": 0.0, "O": 0.93, "Hf": 0.04, "Be": 0.02, "Ga": 0.01}, "lowest_empty_state_shares": {"Si": 0.0, "O": 0.45, "Hf": 0.47, "Be": 0.01, "Ga": 0.06}, "threshold_shift_V": -0.209, "largest_force_left_eV_per_angstrom": 0.096, "dopants": {"Be": {"effective_coordination_number": 3.17, "oxygen_bond_angstrom": 1.571, "share_of_its_oxygens_on_Si": 0.0, "share_of_its_oxygens_on_Hf": 0.73}, "Ga": {"effective_coordination_number": 4.06, "oxygen_bond_angstrom": 1.881, "share_of_its_oxygens_on_Si": 0.07, "share_of_its_oxygens_on_Hf": 0.73}}, "Si_O_Si_bridges": 47, "oxygens_on_one_Si": 2, "O_O_bonds": 0}, "structure_from_the_learned_potentials": {"cell_angstrom": [10.5, 10.5, 28.0], "elements": "Si O Si Si Si O O O O Si O O Si O O O O O Si O O Si O O Si Si O Si O Si O O O O Si O O Si O Si O O O Si Si O Si Si Si O Si O O O Si O O O O O O O O Si O O O O O Si O O Hf O Hf O O O O O O Hf O O O Hf Hf O Hf O O Hf Hf Hf O O Hf O Hf O O Hf Hf Hf O Hf O O O Hf O O Hf Hf Hf O O O O O O Hf O O Hf O O O O O O O O O O Hf O O Hf Hf O O O O Be O O O Be O Ga Be O Ga Ga O Be O Ga O O O", "tags": "000010011100010000011100110110011101101110000110110000111001101111001000221212122212212122222111211121122122221122122121122111222221111112111111111111111111111111", "positions_angstrom": [[8.664, 9.329, 6.192], [10.185, 8.838, 6.131], [7.684, 6.596, 6.045], [7.259, 2.282, 8.471], [7.665, 7.9, 11.714], [2.057, 10.131, 6.113], [5.978, 1.662, 7.677], [2.703, 5.526, 11.21], [4.386, 7.426, 11.821], [2.832, 2.402, 9.003], [9.453, 3.037, 5.198], [3.985, 9.291, 7.588], [4.941, 5.082, 6.218], [9.936, 10.251, 9.872], [10.035, 4.465, 7.447], [1.264, 8.725, 8.177], [8.048, 9.364, 7.712], [1.68, 3.224, 8.244], [7.469, 8.053, 8.512], [3.73, 9.847, 12.495], [3.572, 7.296, 9.388], [2.138, 9.984, 12.092], [6.226, 5.941, 5.702], [8.746, 0.332, 5.582], [5.295, 4.366, 9.12], [3.943, 6.384, 10.69], [8.416, 2.32, 7.356], [9.07, 0.936, 10.666], [4.214, 3.183, 9.208], [5.539, 1.998, 6.132], [4.389, 0.881, 5.861], [0.388, 6.215, 12.271], [0.286, 7.868, 10.376], [7.856, 1.412, 9.694], [3.386, 0.126, 6.902], [2.348, 2.084, 10.488], [0.524, 4.907, 9.92], [2.026, 5.938, 6.066], [8.395, 0.678, 12.118], [4.875, 8.96, 11.718], [6.783, 3.725, 9.048], [6.88, 1.986, 5.209], [7.811, 8.13, 5.444], [4.512, 8.522, 8.89], [0.859, 4.606, 8.361], [10.201, 2.091, 10.885], [1.167, 2.174, 11.566], [1.22, 8.806, 6.555], [1.171, 5.086, 11.405], [5.162, 5.361, 10.38], [9.922, 4.499, 5.818], [8.8, 5.603, 5.423], [1.813, 5.718, 7.667], [5.887, 7.891, 8.371], [0.121, 7.792, 11.986], [1.208, 3.666, 12.22], [6.438, 8.898, 12.218], [4.932, 5.23, 7.822], [3.539, 5.602, 5.6], [1.981, 9.839, 10.465], [1.496, 0.915, 12.551], [0.9, 5.006, 5.302], [4.857, 9.468, 10.169], [0.714, 9.233, 9.629], [7.824, 8.043, 10.092], [9.118, 8.259, 12.396], [4.967, 3.49, 5.908], [1.839, 7.519, 5.813], [1.216, 8.77, 12.703], [8.409, 1.913, 5.785], [7.998, 6.759, 7.66], [3.024, 1.074, 8.146], [6.185, 5.243, 21.276], [7.296, 3.493, 20.985], [7.146, 8.566, 17.469], [10.018, 10.491, 20.788], [8.817, 1.678, 18.363], [7.627, 1.744, 22.799], [9.254, 4.256, 16.675], [4.818, 1.74, 22.751], [10.017, 3.486, 20.784], [3.52, 10.49, 22.374], [9.77, 4.538, 13.928], [2.048, 10.49, 20.982], [7.298, 10.495, 20.986], [4.651, 10.47, 18.634], [0.933, 1.74, 21.265], [8.028, 3.918, 18.767], [0.935, 8.74, 21.267], [2.376, 8.741, 22.797], [2.376, 1.743, 22.791], [8.773, 3.49, 22.372], [0.935, 5.239, 21.266], [4.711, 3.421, 18.499], [7.363, 5.894, 15.247], [8.821, 9.433, 17.678], [6.186, 8.744, 21.274], [0.607, 8.713, 19.157], [4.541, 6.869, 18.664], [5.882, 5.224, 19.064], [4.769, 10.493, 20.792], [7.447, 5.167, 17.325], [7.971, 5.067, 13.588], [8.772, 10.493, 22.374], [7.629, 5.241, 22.802], [10.493, 3.28, 15.268], [10.07, 1.741, 22.744], [4.819, 5.242, 22.75], [2.047, 6.99, 20.984], [6.182, 1.744, 21.275], [4.55, 6.325, 14.367], [0.786, 1.788, 19.098], [3.521, 6.989, 22.376], [3.518, 3.49, 22.375], [10.0, 0.088, 18.657], [10.016, 6.989, 20.784], [4.819, 8.74, 22.747], [1.022, 3.513, 17.246], [2.376, 5.24, 22.796], [1.79, 2.202, 15.315], [3.564, 1.693, 18.912], [8.775, 6.991, 22.375], [7.629, 8.747, 22.801], [6.151, 3.585, 16.792], [9.992, 3.474, 18.605], [0.487, 5.32, 19.056], [4.768, 6.991, 20.791], [10.071, 5.238, 22.741], [4.768, 3.491, 20.792], [2.048, 3.492, 20.979], [10.071, 8.736, 22.743], [7.416, 6.376, 12.198], [6.617, 8.764, 15.4], [0.848, 10.472, 17.19], [6.128, 1.886, 19.099], [2.044, 8.77, 17.592], [0.72, 7.13, 17.172], [7.297, 6.994, 20.991], [1.92, 5.486, 17.219], [2.15, 1.637, 17.332], [5.995, 8.658, 19.131], [3.382, 5.108, 18.603], [4.251, 3.566, 14.423], [2.373, 4.861, 15.361], [6.229, 10.303, 15.626], [3.224, 7.144, 17.074], [6.052, 10.353, 17.171], [5.92, 6.833, 17.111], [3.779, 5.085, 14.59], [3.636, 2.99, 16.837], [5.851, 7.096, 15.191], [2.992, 3.255, 15.371], [8.384, 6.856, 18.094], [5.806, 2.87, 15.061], [7.963, 1.516, 13.686], [7.099, 3.281, 13.679], [7.51, 2.424, 18.615], [3.454, 8.743, 19.024], [10.102, 7.032, 18.751], [9.347, 1.815, 14.811], [3.316, 10.372, 17.064], [6.414, 1.075, 14.754]]}, "structure_after_r2SCAN": {"cell_angstrom": [10.5, 10.5, 28.0], "elements": "Si O Si Si Si O O O O Si O O Si O O O O O Si O O Si O O Si Si O Si O Si O O O O Si O O Si O Si O O O Si Si O Si Si Si O Si O O O Si O O O O O O O O Si O O O O O Si O O Hf O Hf O O O O O O Hf O O O Hf Hf O Hf O O Hf Hf Hf O O Hf O Hf O O Hf Hf Hf O Hf O O O Hf O O Hf Hf Hf O O O O O O Hf O O Hf O O O O O O O O O O Hf O O Hf Hf O O O O Be O O O Be O Ga Be O Ga Ga O Be O Ga O O O", "tags": "000010011100010000011100110110011101101110000110110000111001101111001000221212122212212122222111211121122122221122122121122111222221111112111111111111111111111111", "positions_angstrom": [[8.664, 9.329, 6.192], [10.185, 8.838, 6.131], [7.684, 6.596, 6.045], [7.259, 2.282, 8.471], [7.654, 7.829, 11.694], [2.057, 10.131, 6.113], [5.978, 1.662, 7.677], [2.675, 5.49, 11.163], [4.344, 7.412, 11.828], [2.828, 2.396, 9.0], [9.453, 3.037, 5.198], [3.985, 9.291, 7.588], [4.941, 5.082, 6.218], [9.962, 10.219, 9.785], [10.035, 4.465, 7.447], [1.264, 8.725, 8.177], [8.048, 9.364, 7.712], [1.68, 3.224, 8.244], [7.469, 8.053, 8.512], [3.72, 9.815, 12.506], [3.573, 7.292, 9.388], [2.126, 9.918, 12.094], [6.226, 5.941, 5.702], [8.746, 0.332, 5.582], [5.284, 4.361, 9.121], [3.918, 6.369, 10.689], [8.416, 2.32, 7.356], [9.068, 0.847, 10.601], [4.203, 3.181, 9.217], [5.539, 1.998, 6.132], [4.389, 0.881, 5.861], [0.393, 6.148, 12.302], [0.276, 7.826, 10.395], [7.854, 1.394, 9.67], [3.386, 0.126, 6.902], [2.321, 2.029, 10.461], [0.487, 4.876, 9.919], [2.026, 5.938, 6.066], [8.373, 0.43, 11.99], [4.868, 8.937, 11.714], [6.776, 3.719, 9.061], [6.88, 1.986, 5.209], [7.811, 8.13, 5.444], [4.512, 8.522, 8.89], [0.859, 4.606, 8.361], [10.154, 2.032, 10.901], [1.142, 2.111, 11.532], [1.22, 8.806, 6.555], [1.153, 5.033, 11.4], [5.145, 5.35, 10.385], [9.922, 4.499, 5.818], [8.8, 5.603, 5.423], [1.813, 5.718, 7.667], [5.887, 7.891, 8.371], [0.107, 7.721, 12.006], [1.215, 3.602, 12.194], [6.428, 8.832, 12.197], [4.932, 5.23, 7.822], [3.539, 5.602, 5.6], [1.992, 9.759, 10.472], [1.455, 0.844, 12.502], [0.9, 5.006, 5.302], [4.85, 9.462, 10.173], [0.72, 9.179, 9.632], [7.842, 8.042, 10.082], [9.097, 8.156, 12.407], [4.967, 3.49, 5.908], [1.839, 7.519, 5.813], [1.214, 8.7, 12.718], [8.409, 1.913, 5.785], [7.998, 6.759, 7.66], [3.024, 1.074, 8.146], [5.9, 4.754, 20.987], [7.012, 3.004, 20.696], [6.865, 8.094, 17.167], [9.733, 10.002, 20.499], [8.548, 1.189, 18.104], [7.343, 1.255, 22.51], [9.041, 3.886, 16.424], [4.534, 1.252, 22.462], [9.732, 2.997, 20.495], [3.236, 10.001, 22.086], [9.485, 4.167, 13.629], [1.764, 10.001, 20.694], [7.014, 10.006, 20.697], [4.381, 9.997, 18.339], [0.648, 1.251, 20.976], [7.745, 3.42, 18.457], [0.65, 8.251, 20.978], [2.092, 8.252, 22.508], [2.091, 1.254, 22.502], [8.488, 3.001, 22.084], [0.65, 4.75, 20.977], [4.446, 2.95, 18.215], [7.13, 5.451, 14.978], [8.54, 8.944, 17.416], [5.901, 8.256, 20.985], [0.341, 8.226, 18.864], [4.273, 6.392, 18.381], [5.617, 4.753, 18.777], [4.484, 10.004, 20.502], [7.187, 4.709, 17.039], [7.714, 4.717, 13.279], [8.487, 10.004, 22.085], [7.345, 4.752, 22.513], [10.274, 2.951, 15.01], [9.786, 1.252, 22.455], [4.534, 4.753, 22.461], [1.762, 6.501, 20.695], [5.898, 1.255, 20.986], [4.321, 5.779, 14.051], [0.516, 1.299, 18.813], [3.237, 6.5, 22.087], [3.234, 3.001, 22.086], [9.734, -0.399, 18.368], [9.731, 6.5, 20.495], [4.534, 8.251, 22.458], [0.761, 3.047, 16.999], [2.091, 4.751, 22.507], [1.511, 1.751, 15.075], [3.296, 1.213, 18.624], [8.49, 6.502, 22.086], [7.344, 8.258, 22.512], [5.875, 3.154, 16.487], [9.714, 2.992, 18.337], [0.215, 4.845, 18.784], [4.483, 6.502, 20.502], [9.786, 4.75, 22.452], [4.483, 3.002, 20.503], [1.763, 3.003, 20.69], [9.786, 8.247, 22.454], [7.36, 6.288, 12.086], [6.302, 8.304, 15.103], [0.58, 9.988, 16.904], [5.86, 1.41, 18.807], [1.782, 8.289, 17.287], [0.452, 6.637, 16.888], [7.012, 6.505, 20.702], [1.658, 5.006, 16.969], [1.874, 1.153, 17.054], [5.723, 8.173, 18.833], [3.115, 4.633, 18.344], [3.94, 3.064, 14.127], [2.082, 4.381, 15.084], [5.977, 9.858, 15.341], [2.961, 6.651, 16.794], [5.793, 9.892, 16.884], [5.641, 6.359, 16.813], [3.483, 4.58, 14.286], [3.37, 2.532, 16.566], [5.58, 6.612, 14.896], [2.716, 2.783, 15.118], [8.101, 6.391, 17.824], [5.524, 2.447, 14.764], [7.75, 1.182, 13.519], [6.837, 2.908, 13.42], [7.244, 1.933, 18.336], [3.172, 8.265, 18.728], [9.827, 6.556, 18.453], [9.108, 1.486, 14.667], [3.054, 9.896, 16.774], [6.188, 0.652, 14.502]]}, "run_times": ["melt and quench of 2 cells with the learned potential PET-MAD, 64 runs (162 atoms): 2,162 to 5,181 s each on 4 vCPUs (AMD EPYC, Intel Xeon).", "r²SCAN relaxation, 127 runs (162 atoms): 99 to 544 s each on 16 vCPUs (AMD EPYC, Intel Xeon).", "HSE06 single point, 4 runs (162 atoms): 390 to 727 s each on 16 vCPUs (AMD EPYC, Intel Xeon)."]}